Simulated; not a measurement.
{"formula": "Zn4P6ON12", "space_group": "I-43m", "property": "point defect", "of": {"defect": "O on N's site"}, "method": {"name": "r²SCAN supercell at one k-point, searched from several starting structures in PBEsol, relaxed in VASP, given its energies by single points in our DFT code, corrected for its size, and set against HSE06's band edges", "program": "VASP 6.6.1 for the supercells' structures, with our DFT code for their energies, our DFT code for the band edges and the permittivity, and pydefect 0.10.1 for the correction", "known_error": "This sort of defect wasn't checked systematically, but donors' levels deeper than 0.1 eV were 0.4 eV from measured ones on average, and anion vacancies' 0.6 eV; formation energies were 0.5 eV off for Schottky and Frenkel pairs, nearly all in halides, and a like calculation of neutral oxygen vacancies was 0.8 eV off. All those tests but the oxygen vacancies' had VASP's energies for the supercells, and not our DFT code's. The cells weren't relaxed again in our DFT code, which would usually change the energies only slightly. A capture's relaxation and emission peak are more sensitive to that."}, "notes": ["Charges from +1 to −1 were calculated, in a supercell of 92 atoms whose images lie 11.3 Å apart. There, at one mean-value k-point, away from Γ, VASP relaxed eleven defect structures with PBEsol, and then, with r²SCAN, the best at each charge that the defect held. A relaxation stops, often at its first step in the second functional, once it is predicted to gain under 4 meV more in the first or 8 meV in the second, and that gain is counted. One that runs out of steps may have up to 50 meV left. The size correction (after Kumagai and Oba) uses a static permittivity of 8.6.", "The remaining notes are on the crystal's structure and ground state.", "The gap in r²SCAN is typically 20 to 30% too narrow, by our tests."], "caution": "Some of these results are doubtful; see the notes after them.", "structure": {"cell": {"a": 8.023}, "sites": [["Zn", "8c", 0.1483, 0.1483, 0.1483], ["P", "12d", 0.25, 0.5, 0], ["O", "2a", 0, 0, 0], ["N", "24g", 0.1374, 0.1374, 0.4015]], "relaxed_in": "r²SCAN", "starting_structure": "a calculated one from the Materials Project"}, "values": {"host_band_gap_eV": 4.64, "stable_charges": [1, 0, -1], "transition_levels": [{"charges": "+1/0", "above_valence_band_eV": 3.75, "below_conduction_band_eV": 0.89, "kind": "electron localised at the defect"}, {"charges": "0/-1", "above_valence_band_eV": null, "below_conduction_band_eV": null}], "formation_energy_with_fermi_level_at_valence_band_top_eV": {"+1": -1.6, "0": 2.14, "-1": 6.41}, "formation_energy_with_fermi_level_in_mid_gap_eV": 0.71, "growth_for_these_energies": {"chemical_potentials_from_elements_at_0_K_eV": {"O": -3.27, "N": -0.78}, "in_equilibrium_with": ["solid Zn₂PN₃ from the Materials Project", "solid Zn₃(PO₄)₂ from the Materials Project", "solid ZnP₂ from the Materials Project"]}, "unpaired_electrons": {"+1": 0, "0": 1, "-1": 0}, "capture_of_a_carrier": {"charge_before": 0, "captures": "hole", "zero_phonon_line_eV": 3.75, "relaxation_energy_eV": 1.09, "mean_phonon_energy_meV": 54, "huang_rhys_factor": 20.0, "classical_barrier_to_nonradiative_capture_eV": 1.62, "emission_peak_if_radiative_eV": 2.66, "emission_width_at_300_K_eV": 0.65}}, "ground_state": {"method": "r²SCAN", "program": "our DFT code", "energy_above_hull_meV_per_atom": 0, "magnetic_order": "none"}, "notes_on_the_results": {"notes": ["Aligned by the mean electrostatic potential, HSE06's valence-band top lies 0.68 eV below r²SCAN's, and its conduction-band bottom 0.44 eV above r²SCAN's, whose gap is 3.53 eV with the supercell's settings. Unless it is said below, a deep level stays put while those edges move, so its depth changes by that edge's shift.", "The formation energies and levels are from single points in our DFT code with r²SCAN, at the same k-point, on the structures that VASP relaxed: the perfect cell's and the defect's at charges of +1, 0 and −1, and also as the trapped electron distorts it. The elements' energies are our DFT code's too, as the chemical potentials are. The structures, the spins, the orbitals that decide which states count and the relaxation that follows a capture are VASP's. So are r²SCAN's own gap and band edges above, and the energy by which the perfect crystal traps a carrier, which therefore compares only roughly with the energies here.", "At the level (+1/0) the electron is localised on and around one Zn (one with 2 N and 1 O neighbours). Its energy is taken from the orbital that it fills, in the distorted cell with that orbital empty, since r²SCAN would spread it out, and moves with the conduction-band bottom from r²SCAN to HSE06. The level (0/−1) isn't settled, since if the localised electron comes out too deep, it comes out too near the conduction band. The crossing (+1/−1) doesn't depend on that, and lies 4.01 eV above the valence-band top.", "At a charge of +1, it has 2 P at 1.65 Å, where N had 2 P at 1.63 Å and 1 Zn at 2.03 Å (of which 1 Zn is now 2.42 Å away). At a charge of −1, it has 1 P at 1.51 Å and 1 Zn at 1.96 Å, where N had 2 P at 1.63 Å and 1 Zn at 2.03 Å (of which 1 P is now 2.90 Å away), and one P atom has moved 1.1 Å away from the defect's site. At a charge of 0 the defect has the localised electron. 41% of its orbital is on one Zn, with 21% on one O nearby. The Zn's bond to O, of 1.97 Å, lengthens by 0.25 Å, and its 2 bonds to N, of 2.01 Å, lengthen by 0.13 Å.", "By these energies the crystal can't form from N₂ and O₂ at 1000 K and 1 bar (−1.03 eV for N and −1.10 eV for O), so the growth that needs the least of those gases is taken, whether or not it is the best.", "At a charge of 0 the defect can capture a hole from the valence-band top, which frees 3.75 eV. The atoms then move, by 2.3 amu^½ Å in mass-weighted distance, and give 1.09 eV to phonons, so the emission peaks at 2.66 eV. Of that relaxation, 0.22 eV is the correction for the cell's size, mostly for the ions' polarisation beyond it. The motion and its forces are only those within the cell. By the forces that set off that motion, the phonons' mean energy is 54 meV, and so the Huang–Rhys factor is 20. That makes the band 0.57 eV wide at half its height in the cold, and 0.65 eV at 300 K. The two states' parabolas cross 1.6 eV up, which is the classical barrier to capture without light. Any error in HSE06's gap passes into these energies. Stiff modes rule the phonons' mean energy, so the Huang–Rhys factor is a lower bound. The hole is taken from its band's edge, though by this method it first traps itself in this crystal, by perhaps 0.27 eV, which would lower the zero-phonon line by as much. In our tests in GaN, this method's emission peaks were 0.15 to 0.9 eV too low.", "Whether the perfect crystal traps an electron as deeply isn't known.", "These numbers aren't settled, and are only for information. Counted from the valence-band top, the runs put the level (0/−1) at 4.27 eV.", "With the Fermi level less than 1.60 eV above the valence-band top its energy is below zero, so it would form until it had pushed the Fermi level back.", "The charge 0 is stable by only 0.26 eV, which is within this method's error, so it may not be stable at all. Only the nearest neighbours are listed, so longer bonds may be left out. HSE06 often makes so wide a gap too narrow, by a few tenths of an eV or, in the widest, by over 2 eV, so levels may lie further from one edge or both than is given, and one just inside the true gap may be missed. The edges' error also passes into the formation energies of charged states, and of those with a shallow or localised carrier."]}, "run_times": {"this_property": ["Our DFT code, r²SCAN single point, 6 runs: from 6 s (23 atoms, 32 k-points) to 74 s (92 atoms, 1 k-point, spin-polarised) on 4 vCPUs (Intel Xeon), summing to 3.6 min.", "Our DFT code, HSE06 single point with band energies (23 atoms, 3×3×3 k-mesh, bands at 4 k-points): 37 s on 16 vCPUs (AMD EPYC).", "Our DFT code, r²SCAN single point with band energies, 2 runs (23 atoms, 5×5×5 k-mesh): 12 s (bands at 4 k-points) and 17 s (bands at 14 k-points) on 4 vCPUs (Intel Xeon).", "Our DFT code, r²SCAN DFPT Γ-point phonons, permittivity and Born charges with their ground state (23 atoms, 32 k-points, further k-points of its own for the field's response): 49 s on 16 vCPUs (AMD EPYC).", "pydefect, finite-size charge corrections, 14 runs: 2 to 4 s each on 4 vCPUs, summing to 33 s.", "Its runs, timed or not, include those on the perfect crystal, and any on an element, but not those behind its hull of competing phases."]}}